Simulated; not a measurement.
{"material": "amorphous Ta₃₁Ti₃₁Bi₁₇Te₂₁ oxide", "nominal_atomic_percent": {"Bi": 5.54, "O": 67.43, "Ta": 10.1, "Te": 6.84, "Ti": 10.1}, "how_its_cells_were_made": "The learned potential PET-MAD-S 1.6 cooled 6 melts of about 102 atoms (starting temperature 4100 to 4400 K) at 90 to 97 K/ps, with its pressure corrected to DFT's, to 45% of their starting temperature, and then to 300 K in a few ps. VASP, in r²SCAN+rVV10 without spin, then relaxed each glass's atoms and volume at 0 K. Springs kept the hot anions from pairing. So fast a quench leaves more disorder than a real glass has, and the composition may really crystallise or unmix.", "cell": "Number 4 of 6. One cell's values scatter about the glass's.", "atoms_in_the_cell": {"Bi": 6, "O": 70, "Ta": 10, "Te": 7, "Ti": 11}, "structure": {"method": "A learned potential's quench, last relaxed in r²SCAN+rVV10 by our DFT code.", "cubic_cell_side_angstrom": 11.212, "positions_angstrom": {"Bi": [[4.22, 2.18, 7.98], [6.56, 8.9, 7.81], [7.92, 3.23, 0.92], [0.43, 2.7, 1.91], [0.82, 9.18, 9.08], [6.54, 4.87, 6.33]], "O": [[10.62, 7.6, 8.38], [0.75, 5.39, 1.42], [6.32, 6.8, 8.14], [0.55, 1.92, 5.4], [4.6, 6.11, 10.31], [8.12, 3.38, 6.71], [3.85, 5.72, 6.18], [8.25, 5.03, 9.62], [7.59, 9.54, 9.61], [2.08, 1.81, 0.66], [3.08, 7.25, 1.23], [1.83, 3.46, 3.55], [4.39, 2.02, 10.1], [3.29, 4.67, 0.94], [9.09, 9.27, 4.87], [6.79, 7.76, 5.28], [4.6, 2.77, 1.65], [6.84, 7.16, 10.77], [6.21, 4.33, 0.11], [5.53, 6.5, 1.78], [5.74, 4.31, 8.26], [5.84, 9.18, 0.66], [4.07, 1.43, 3.79], [1.78, 9.09, 4.49], [9.35, 8.3, 0.55], [11.14, 1.6, 10.14], [3.86, 10.85, 1.24], [4.01, 8.38, 7.0], [9.21, 5.57, 1.01], [2.48, 10.78, 10.41], [6.74, 0.87, 4.37], [9.76, 1.4, 1.25], [6.56, 3.86, 2.85], [8.56, 8.53, 7.17], [10.65, 10.69, 8.05], [2.47, 0.45, 5.78], [2.16, 6.36, 3.8], [10.53, 2.13, 7.54], [5.94, 2.99, 5.28], [1.75, 10.06, 7.37], [6.19, 1.51, 7.56], [1.74, 1.73, 8.17], [10.84, 7.67, 5.57], [4.16, 11.11, 7.96], [0.19, 10.5, 0.24], [6.87, 1.4, 1.99], [10.43, 9.97, 2.75], [5.05, 10.14, 5.44], [10.53, 3.88, 10.69], [3.04, 3.07, 5.7], [1.05, 5.19, 5.97], [0.72, 7.66, 0.04], [4.04, 8.65, 10.17], [8.97, 6.69, 3.7], [10.98, 10.65, 5.57], [2.04, 3.64, 9.99], [6.87, 9.77, 3.08], [0.12, 7.63, 2.79], [4.31, 8.3, 3.48], [4.23, 4.79, 3.73], [9.2, 6.0, 6.44], [1.44, 0.87, 2.85], [8.14, 10.58, 0.91], [9.11, 1.75, 5.09], [1.7, 7.12, 7.69], [8.13, 1.98, 10.38], [1.74, 9.4, 1.89], [10.29, 4.24, 3.31], [8.02, 11.16, 6.74], [10.96, 4.86, 8.42]], "Ta": [[11.04, 6.33, 7.07], [2.58, 4.7, 4.89], [11.07, 9.2, 4.36], [5.03, 4.71, 2.06], [2.54, 8.0, 3.09], [6.3, 5.49, 9.71], [10.24, 5.88, 2.54], [0.81, 0.65, 6.96], [7.27, 1.7, 6.08], [11.0, 8.92, 1.17]], "Te": [[4.37, 10.5, 10.6], [3.54, 6.74, 7.75], [9.5, 0.7, 10.68], [8.05, 0.04, 2.72], [2.02, 6.04, 0.17], [10.18, 3.07, 5.89], [9.93, 5.59, 10.23]], "Ti": [[3.43, 2.87, 0.13], [5.06, 7.53, 0.3], [5.69, 2.16, 3.43], [0.52, 3.04, 9.23], [3.5, 10.25, 6.6], [7.6, 8.92, 0.03], [9.39, 10.09, 6.68], [2.39, 1.74, 4.33], [5.79, 9.0, 4.31], [8.67, 7.46, 5.36], [2.04, 11.11, 1.12]]}}, "density": {"method": "The volume that VASP's r²SCAN+rVV10 gave after the learned potential's quench.", "known_error": "It was 4% from the measured density (root mean square) in 45 oxide glasses and dense films.", "g_per_cm3": 6.6}, "thermal_conductivity": {"method": "Calculated by the harmonic theory of Allen and Feldman, in r²SCAN+rVV10 without spin, by our plane-wave PAW DFT code. That relaxed the cell's atoms again at its volume, to 0.003 eV/Å, and found its force constants by perturbation theory, at 500 eV and Γ. They were interpolated to 4×4×4 wavevectors, with the long-ranged forces of the Born charges. A mode's diffusivity sums its couplings to the others by the heat flux, and we gave that sum's delta function a Gaussian's standard deviation of 1 meV, which is four spacings of the lower half of the modes. The modes have Bose–Einstein statistics, and the structure is frozen at every temperature. Anharmonicity, the long free paths of sound waves, any electrons' heat and a film's interfaces are left out.", "known_error": "It usually reads low, and it failed its check on films. For about 55 bulk oxide glasses at room temperature, it gave a median 0.8 of the measured value, and 0.65 to 1.1 for eight in ten. About a quarter of those were measured as diffusivities, which we multiplied by our own heat capacities. For 19 oxide and nitride films the median was 0.8 too, but that range was 0.5 to 1.6, and it predicted the changes between one laboratory's films no better than assuming none. In–Zn and In–Ga–Zn oxides read 0.45 to 0.75, and no oxide of Hf or Zr could be checked. Other temperatures are nearly unchecked, and the cold values can be much lower still, as Si₃N₄'s was at 100 K.", "at_300_k_w_per_m_k": 0.675, "along_x_y_and_z_at_300_k_w_per_m_k": [0.672, 0.721, 0.633], "by_temperature_w_per_m_k": {"100 K": 0.323, "150 K": 0.452, "200 K": 0.55, "250 K": 0.622, "300 K": 0.675, "400 K": 0.743, "500 K": 0.782, "600 K": 0.806}}, "dielectric_response": {"method": "Perturbation theory in r²SCAN+rVV10 by our DFT code, on a shifted 2×2×2 mesh, with the ions' part from the harmonic modes at Γ. One soft mode can dominate that part in a cell.", "known_error": "These weren't themselves checked against measurements. In 356 oxide cells both constants were a median 2% above those of a method in VASP, whose static constant erred by about 25% against measured oxides. That one was 1.6 to 1.8 times too high for five of nine films with much La or Zr, and only 0.4 to 0.6 of the four highest measured constants, those of Nb₂O₅, SrTa₂O₆, LaLuO₃ and a bismuth borate.", "electronic_dielectric_constant": 5.02, "static_dielectric_constant": 28.1, "mean_born_charges_e": {"Bi": 4.55, "O": -2.54, "Ta": 6.31, "Te": 4.57, "Ti": 5.07}}, "run_times": ["r²SCAN+rVV10 relaxation, perturbation theory with a field and Allen–Feldman sums in our DFT code (104 atoms): 748 s on 16 vCPUs (AMD EPYC)."]}